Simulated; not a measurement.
{"formula": "Tl3CrSe3", "space_group": "P2_1/m", "property": "electric field gradients and quadrupole couplings", "method": {"name": "r²SCAN+rVV10", "program": "dft", "known_error": "In our tests on 74 crystals, none a known magnet or with a U, 83 quadrupole couplings lay typically 10% from the measured ones, but small ones can be far off, and in four salts with nearly degenerate d orbitals Fe's Mössbauer splittings were mostly 1.6 to 3 times too large."}, "notes": ["The gradients are for atoms at rest. Vzz is the tensor's principal value of largest size. A coupling is the size of eQVzz/h, for the isotope's tabulated quadrupole moment Q (Stone, IAEA, INDC(NDS)-0833, 2021). A site's number counts its element's sites in the structure's order.", "Spin–orbit coupling is left out, which can move the gradients at and beside Tl. In our tests it moved some heavy elements' by next to nothing, and Bi's in Bi₂Se₃ by over half.", "We haven't compared a gradient at Tl1, Tl2 and Tl3 with measurement, so the known error doesn't cover it.", "The gradients are those of the magnetic state, whose order, uneven filling of the orbitals or slight distortion can give a site a gradient or an asymmetry that the structure's symmetry forbids. Where it makes a site's atoms differ, the largest is given. An NQR line leaves out the hyperfine field of that order, which would split it.", "The remaining notes are on the crystal's structure and ground state.", "The ground state's band edges weren't searched for again with spin–orbit coupling, so its gap with that may be too wide. The ground state's two gaps alone don't show whether spin–orbit coupling has inverted the bands.", "r²SCAN+rVV10 can choose the wrong magnetic order, or give one to a crystal that really has none."], "caution": "Some of these results are doubtful; see the notes after them.", "values": {"sites": {"Tl1": {"Vzz_1e21_V_per_m2": -13.8, "asymmetry": 0.52}, "Tl2": {"Vzz_1e21_V_per_m2": -17.1, "asymmetry": 0.23}, "Tl3": {"Vzz_1e21_V_per_m2": -16.7, "asymmetry": 0.56}, "Cr": {"Vzz_1e21_V_per_m2": -1.03, "asymmetry": 0.83, "Vzz_axis": "along c (towards a neighbouring Se)", "isotope": "53Cr", "quadrupole_coupling_size_MHz": 3.75, "highest_NQR_line_MHz": 2.08}, "Se1": {"Vzz_1e21_V_per_m2": -1.1, "asymmetry": 0.23}, "Se2": {"Vzz_1e21_V_per_m2": 1.88, "asymmetry": 0.23}, "Se3": {"Vzz_1e21_V_per_m2": -5.19, "asymmetry": 0.74}}}, "structure": {"cell": {"a": 8.392, "b": 3.893, "c": 11.372, "beta": 88.59}, "sites": [["Tl", "2e", 0.1104, 0.25, 0.153], ["Tl", "2e", 0.141, 0.25, 0.6286], ["Tl", "2e", 0.666, 0.25, 0.6167], ["Cr", "2e", 0.6114, 0.25, 0.1137], ["Se", "2e", 0.1818, 0.25, 0.8936], ["Se", "2e", 0.5885, 0.25, 0.8932], ["Se", "2e", 0.5956, 0.25, 0.3415]], "relaxed_in": "r²SCAN+rVV10", "starting_structure": "a calculated one from the Alexandria database"}, "ground_state": {"method": "r²SCAN+rVV10", "program": "dft", "energy_above_hull_meV_per_atom": 18, "magnetic_order": "antiferromagnetic"}, "notes_on_the_results": {"notes": ["By Löwdin's projections, Cr's d orbitals hold 4.70 electrons, and dxy + dx²−y² − (dxz + dyz)/2 − dz² is −0.03, with z along the axis of Vzz. These counts move charge from anions to cations, so they compare only between sites with like neighbours, and to about 0.03 electron. A positive imbalance makes Vzz more positive, but uneven p orbitals, which aren't counted, often outweigh it.", "Where the asymmetry is near 1, Vzz's sign and axis say little.", "The remaining notes are on the crystal's structure and ground state.", "Calculated moments can open a gap as narrow as this crystal's in one that is really a metal, as r²SCAN's do in TaSe₂, though a real gap may also be wider."]}, "run_times": {"this_property": ["r²SCAN+rVV10 single point with electric field gradients (28 atoms, 60 k-points, spin-polarised): 3.0 min on 16 vCPUs (Intel Xeon).", "r²SCAN+rVV10 single point (28 atoms, 60 k-points, spin-polarised): 2.4 min on 16 vCPUs (Intel Xeon).", "Together these used 88 vCPU-minutes."]}}